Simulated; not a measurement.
{"material": "LaAl₀.₇₅Y₀.₂₅O₃/CaHf₀.₂₅Sn₀.₇₅O₃ on SrTiO₃(001)", "family": "junctions of perovskite oxides", "design": {"substrate": "SrTiO3", "face": "001", "first": "LaAl0.75Y0.25O3", "second": "CaHf0.25Sn0.75O3"}, "junction": "LaAl₀.₇₅Y₀.₂₅O₃/CaHf₀.₂₅Sn₀.₇₅O₃ on SrTiO₃(001)", "structure": "perovskite", "substrate": "SrTiO₃", "face": "(001)", "method": {"program": "dft", "version": "0.2.0 for most permittivities and relaxations of superlattices", "settings": "PAW at 520 eV. Each layer is relaxed in r²SCAN as a strained bulk crystal. Its band edges are those of a dielectric-dependent hybrid, which is PBE0 with its share of exact exchange set once to the inverse of the layer's electronic permittivity in r²SCAN. r²SCAN adds the shifts from a finer k-mesh and from spin–orbit coupling. The potentials at the atoms of an r²SCAN superlattice line up the two layers, whose middles are held while the interfaces relax, and the barriers are the mean of its two interfaces'."}, "check_against_measurements": {"summary": "The barrier for holes was compared with five measured junctions (Schafranek et al., 2011; Treske et al., 2015; Baniecki et al., 2017; Kim et al., 2019; Hoffmann et al., 2026), which are too few for a verdict. Two of the five are photoemission values that their authors think 0.3 and 0.4 eV too small, and two more junctions were left out since laboratories disagree. Its mean error was 0.58 eV in a value, more than the measured values' mean size of 0.34 eV, and 0.43 eV in a change between two junctions, which beats predicting no change (0.73 eV) only through one of the five. Two barriers calculated as 1.1 eV were measured as 0.16 and 0.30 eV, and one calculated as −0.54 eV as 0.15 eV. HSE06, which hadn't been chosen beforehand, did better on the same five, with 0.37 eV in a value and 0.16 eV in a change. The barrier for electrons did worse than predicting no change, with a mean error of 1.2 eV on six junctions, whose values were derived from valence offsets and gaps, or from tunnelling fits that their authors call underestimates (Kim et al., 2017 and 2019; Cho et al., 2021). Alloys and the gaps are unchecked.", "properties": {"barrier for holes": {"bar": "missed, with too few cases, an error in a change of 0.43 eV, against a bar of 0.35 and 0.73 for predicting no change, and an error in a value of 0.58 eV, against a bar of 0.17", "least_change_taken_as_resolved": "0.75 eV"}}, "failed": {"barrier for electrons": "an error in a change of 0.83 eV, against a bar of 0.13 and 0.27 for predicting no change"}}, "warnings": "An alloy is one small ordered cell, the interfaces are undoped, and the atoms don't vibrate. Whether a layer could be grown, or would relax its strain, separate or take another structure, is untested. Each bulk layer keeps a centre of inversion, so a ferroelectric is calculated unpolarised. The superlattice's free planes can polarise. In five junctions with a titanate, barring their moves in the plane changed the r²SCAN line-up by up to 0.05 eV. Relaxed in the DFT code's r²SCAN, eleven alloys' lattice constants lay from 0.1% below to 0.8% above the interpolated ones, so an alloy's strains can be out by that much. Two B cations in equal amounts are in rock-salt order, whose gap may be far from a random alloy's. The layers share an AO plane at one interface and a BO₂ plane at the other, and the barriers are the mean of the two. Those planes leave no charge even where the cations' valences differ, so any electron gas is left out.", "definitions": "The barrier for electrons is the second layer's conduction edge less the first's, and that for holes is the first's valence edge less the second's. Of the four methods, the last is the result, and the only one that the check against measurements speaks of. The substrate only sets the lattice in the plane. Strain is positive under tension, against a lattice that in an alloy is interpolated linearly between calculated ones.", "barriers_from_the_first_layer_into_the_second_eV": {"r²SCAN": {"electrons": -1.073, "holes": 0.438}, "HSE06": {"electrons": -1.229, "holes": 0.444}, "dielectric-dependent hybrid": {"electrons": -1.155, "holes": 0.626}, "that hybrid with spin–orbit coupling": {"electrons": -1.155, "holes": 0.624}}, "calculated_alignment": "staggered (type II)", "layers": [{"material": "LaAl₀.₇₅Y₀.₂₅O₃", "is_an_ordered_model_of_an_alloy": true, "strains_along_the_cell_vectors_in_the_plane_percent": [0.04, 0.04], "principal_strains_in_the_plane_percent": [0.04, 0.04], "strain_along_the_growth_percent": 0.94, "mean_bonds_A": {"Al–O": 1.936, "Y–O": 2.175}, "mean_B_O_B_angles_degrees": {"in the plane": 158.1, "across the plane": 160.2}, "electronic_permittivity_r2scan": 4.4, "share_of_exact_exchange": 0.227, "orbitals_of_the_edges_r2scan": {"valence": {"O 2p": 0.948, "Y 4p": 0.006, "La 5p": 0.011, "La 5d": 0.017, "La 4f": 0.015}, "conduction": {"O 2s": 0.031, "O 2p": 0.055, "Y 4d": 0.008, "La 5d": 0.556, "La 4f": 0.349}}, "gap_eV": {"r²SCAN": 4.739, "HSE06": 5.867, "dielectric-dependent hybrid": 6.405, "that hybrid with spin–orbit coupling": 6.404}, "structure_before_relaxing_A": {"symbols": ["O", "O", "O", "O", "O", "O", "O", "O", "O", "O", "O", "O", "Al", "Al", "Al", "Y", "La", "La", "La", "La"], "cell": [[5.524, 0.0, 0.0], [0.0, 5.524, 0.0], [0.0, 0.0, 7.807303]], "positions": [[1.2429, 1.5191, -0.19519], [4.0049, 1.2429, 0.19519], [1.5191, 4.2811, -0.19519], [4.2811, 4.0049, 0.19519], [0.27619, 0.0, 1.951826], [2.48581, 2.762, 1.951826], [1.2429, 1.5191, 4.098842], [4.0049, 1.2429, 3.708462], [1.5191, 4.2811, 4.098842], [4.2811, 4.0049, 3.708462], [-0.27619, 0.0, 5.855478], [3.03819, 2.762, 5.855478], [0.0, 0.0, 0.0], [2.762, 2.762, 0.0], [0.0, 0.0, 3.903652], [2.762, 2.762, 3.903652], [2.762, 0.0, 1.951826], [0.0, 2.762, 1.951826], [2.762, 0.0, 5.855478], [0.0, 2.762, 5.855478]]}, "structure_after_relaxing_A": {"symbols": ["O", "O", "O", "O", "O", "O", "O", "O", "O", "O", "O", "O", "Al", "Al", "Al", "Y", "La", "La", "La", "La"], "cell": [[5.524, 0.0, 0.0], [0.0, 5.524, 0.0], [-0.009421, 0.069763, 7.882294]], "positions": [[1.377242, 1.430141, 7.623683], [4.162093, 1.383764, 0.21882], [1.352486, 4.209999, 7.663473], [4.137337, 4.163622, 0.258611], [0.348411, 0.084606, 1.904358], [2.433831, 2.761763, 1.794192], [0.937562, 1.626847, 4.188165], [3.945775, 0.991507, 3.679326], [1.568804, 4.602255, 4.202967], [4.577017, 3.966916, 3.694128], [5.166168, -0.014844, 5.977936], [3.080748, 2.832, 6.088102], [0.0, -0.0, -0.0], [2.762, 2.762, 0.0], [-0.00471, 0.034881, 3.941147], [2.75729, 2.796881, 3.941147], [2.765345, -0.028547, 1.866879], [-0.008903, 2.687828, 1.879605], [2.749234, 0.098309, 6.015415], [-0.000518, 2.905934, 6.002688]]}}, {"material": "CaHf₀.₂₅Sn₀.₇₅O₃", "is_an_ordered_model_of_an_alloy": true, "strains_along_the_cell_vectors_in_the_plane_percent": [-1.45, -1.45], "principal_strains_in_the_plane_percent": [-1.45, -1.45], "strain_along_the_growth_percent": 0.98, "mean_bonds_A": {"Hf–O": 2.064, "Sn–O": 2.053}, "mean_B_O_B_angles_degrees": {"in the plane": 146.2, "across the plane": 147.6}, "electronic_permittivity_r2scan": 3.91, "share_of_exact_exchange": 0.256, "orbitals_of_the_edges_r2scan": {"valence": {"O 2p": 0.983, "Sn 4d": 0.005}, "conduction": {"O 2s": 0.252, "O 2p": 0.193, "Hf 6s": 0.028, "Sn 5s": 0.363, "Ca 3s": 0.007, "Ca 4s": 0.149}}, "gap_eV": {"r²SCAN": 4.104, "HSE06": 5.083, "dielectric-dependent hybrid": 5.876, "that hybrid with spin–orbit coupling": 5.874}, "structure_before_relaxing_A": {"symbols": ["O", "O", "O", "O", "O", "O", "O", "O", "O", "O", "O", "O", "Hf", "Sn", "Sn", "Sn", "Ca", "Ca", "Ca", "Ca"], "cell": [[5.524, 0.0, 0.0], [0.0, 5.524, 0.0], [0.0, 0.0, 7.99553]], "positions": [[1.2429, 1.5191, -0.199905], [4.0049, 1.2429, 0.199905], [1.5191, 4.2811, -0.199905], [4.2811, 4.0049, 0.199905], [0.276177, 0.0, 1.998882], [2.485823, 2.762, 1.998882], [1.2429, 1.5191, 4.19767], [4.0049, 1.2429, 3.79786], [1.5191, 4.2811, 4.19767], [4.2811, 4.0049, 3.79786], [-0.276177, 0.0, 5.996647], [3.038177, 2.762, 5.996647], [0.0, 0.0, 0.0], [2.762, 2.762, 0.0], [0.0, 0.0, 3.997765], [2.762, 2.762, 3.997765], [2.762, 0.0, 1.998882], [0.0, 2.762, 1.998882], [2.762, 0.0, 5.996647], [0.0, 2.762, 5.996647]]}, "structure_after_relaxing_A": {"symbols": ["O", "O", "O", "O", "O", "O", "O", "O", "O", "O", "O", "O", "Hf", "Sn", "Sn", "Sn", "Ca", "Ca", "Ca", "Ca"], "cell": [[5.524, 0.0, 0.0], [0.0, 5.524, 0.0], [-0.013106, 0.030944, 8.003775]], "positions": [[1.078901, 1.711608, 7.584052], [3.831158, 1.090673, 0.405851], [1.679736, 4.464271, 7.597924], [4.431994, 3.843336, 0.419723], [0.531759, 0.193263, 2.010524], [2.194498, 2.965612, 2.007874], [1.086816, 1.676408, 4.439903], [3.848434, 1.117729, 3.556766], [1.66246, 4.437215, 4.447009], [4.424078, 3.878536, 3.563872], [4.979135, -0.162319, 5.993251], [3.316396, 2.589332, 5.995901], [0.0, -0.0, -0.0], [2.762, 2.762, -0.0], [-0.006553, 0.015472, 4.001888], [2.755447, 2.777472, 4.001888], [2.812886, -0.258663, 2.001238], [-0.071864, 2.510177, 2.015735], [2.698008, 0.289607, 6.002538], [0.058758, 3.044767, 5.98804]]}}], "superlattice": {"thicknesses_A": {"CaHf₀.₂₅Sn₀.₇₅O₃": 22.0, "LaAl₀.₇₅Y₀.₂₅O₃": 25.6}, "atoms_held": [1, 3, 6, 8, 11, 14, 17, 20, 23, 26, 29, 31, 34, 36, 39, 42, 45, 48, 51, 53, 56, 59, 63, 66, 70, 73, 76, 79, 82, 85, 89, 92, 95, 98, 102, 105, 108, 111, 115, 118], "structure_before_relaxing_A": {"symbols": ["O", "O", "O", "O", "O", "O", "O", "O", "O", "O", "O", "O", "O", "O", "O", "O", "O", "O", "O", "O", "O", "O", "O", "O", "O", "O", "O", "O", "O", "O", "O", "O", "O", "Hf", "Hf", "Hf", "Sn", "Sn", "Sn", "Sn", "Sn", "Sn", "Sn", "Sn", "Ca", "Ca", "Ca", "Ca", "Ca", "Ca", "Ca", "Ca", "Ca", "Ca", "Ca", "O", "O", "O", "O", "O", "O", "O", "O", "O", "O", "O", "O", "O", "O", "O", "O", "O", "O", "O", "O", "O", "O", "O", "O", "O", "O", "O", "O", "O", "O", "O", "O", "O", "O", "O", "O", "O", "O", "O", "Al", "Al", "Al", "Al", "Al", "Al", "Al", "Al", "Al", "Al", "Y", "Y", "Y", "La", "La", "La", "La", "La", "La", "La", "La", "La", "La", "La", "La", "La"], "cell": [[5.524, 0.0, 0.0], [0.0, 5.524, 0.0], [-0.06666, 0.311826, 47.627837]], "positions": [[1.025347, 1.99249, 47.208114], [1.078901, 1.711608, 7.584052], [1.065795, 1.742552, 15.587827], [3.818052, 1.121617, 8.409626], [3.804946, 1.152561, 16.413401], [1.626182, 4.745153, 47.221986], [1.679736, 4.464271, 7.597924], [1.66663, 4.495215, 15.601699], [4.418888, 3.87428, 8.423498], [4.405782, 3.905224, 16.427273], [0.531759, 0.193263, 2.010524], [0.518653, 0.224207, 10.014299], [0.505547, 0.255151, 18.018074], [2.194498, 2.965612, 2.007874], [2.181392, 2.996556, 10.011649], [2.168286, 3.0275, 18.015424], [1.086816, 1.676408, 4.439903], [1.07371, 1.707352, 12.443678], [1.060604, 1.738296, 20.447453], [3.848434, 1.117729, 3.556766], [3.835328, 1.148673, 11.560541], [3.822222, 1.179617, 19.564316], [1.66246, 4.437215, 4.447009], [1.649354, 4.468159, 12.450784], [1.636248, 4.499103, 20.454559], [4.424078, 3.878536, 3.563872], [4.410972, 3.90948, 11.567647], [4.397866, 3.940424, 19.571422], [4.979135, 5.361681, 5.993251], [4.966029, 5.392625, 13.997026], [3.316396, 2.589332, 5.995901], [3.30329, 2.620276, 13.999676], [3.290184, 2.65122, 22.003451], [-0.0, 0.0, -0.0], [5.510894, 5.554944, 8.003775], [5.497788, 5.585888, 16.00755], [2.748894, 2.792944, 8.003775], [2.735788, 2.823888, 16.00755], [5.517447, 5.539472, 4.001888], [5.504341, 5.570416, 12.005663], [5.491235, 5.60136, 20.009438], [2.755447, 2.777472, 4.001888], [2.742341, 2.808416, 12.005663], [2.729235, 2.83936, 20.009438], [2.812886, 5.265337, 2.001238], [2.79978, 5.296281, 10.005013], [2.786674, 5.327225, 18.008788], [5.452136, 2.510177, 2.015735], [5.43903, 2.541121, 10.01951], [5.425924, 2.572065, 18.023285], [2.698008, 0.289607, 6.002538], [2.684902, 0.320551, 14.006313], [0.058758, 3.044767, 5.98804], [0.045652, 3.075711, 13.991815], [0.032546, 3.106655, 21.99559], [1.348266, 1.462915, 23.722344], [1.338845, 1.532678, 31.604638], [1.329424, 1.602441, 39.486932], [4.123696, 1.486301, 24.199775], [4.114275, 1.556064, 32.082069], [4.104854, 1.625827, 39.964363], [4.162093, 1.383764, 0.21882], [1.32351, 4.242773, 23.762134], [1.314089, 4.312536, 31.644428], [1.304668, 4.382299, 39.526722], [4.09894, 4.266159, 24.239566], [4.089519, 4.335922, 32.12186], [4.080098, 4.405685, 40.004154], [4.137337, 4.163622, 0.258611], [0.310014, 0.187143, 25.885313], [0.300593, 0.256906, 33.767607], [0.291172, 0.326669, 41.649901], [2.395434, 2.8643, 25.775147], [2.386013, 2.934063, 33.657441], [2.376592, 3.003826, 41.539735], [0.899165, 1.729384, 28.16912], [0.889744, 1.799147, 36.051414], [0.880323, 1.86891, 43.933708], [3.907378, 1.094044, 27.660281], [3.897957, 1.163807, 35.542575], [3.888536, 1.23357, 43.424869], [1.530407, 4.704792, 28.183922], [1.520986, 4.774555, 36.066216], [1.511565, 4.844318, 43.94851], [4.53862, 4.069453, 27.675083], [4.529199, 4.139216, 35.557377], [4.519778, 4.208979, 43.439671], [5.137192, 5.54193, 22.076597], [5.127771, 5.611693, 29.958891], [5.11835, 5.681456, 37.841185], [5.108929, 5.751219, 45.723479], [3.042351, 2.934537, 30.069057], [3.03293, 3.0043, 37.951351], [3.023509, 3.074063, 45.833645], [5.485603, 5.626537, 23.980955], [5.476182, 5.6963, 31.863249], [5.466761, 5.766063, 39.745543], [2.723603, 2.864537, 23.980955], [2.714182, 2.9343, 31.863249], [2.704761, 3.004063, 39.745543], [2.762, 2.762, 0.0], [5.480893, 5.661418, 27.922102], [5.471472, 5.731181, 35.804396], [5.462051, 5.800944, 43.68669], [2.718893, 2.899418, 27.922102], [2.709472, 2.969181, 35.804396], [2.700051, 3.038944, 43.68669], [2.726948, 5.59799, 25.847834], [2.717527, 5.667753, 33.730128], [2.708106, 5.737516, 41.612422], [5.4767, 2.790365, 25.86056], [5.467279, 2.860128, 33.742854], [5.457858, 2.929891, 41.625148], [2.720258, 5.655083, 22.114076], [2.710837, 0.200846, 29.99637], [2.701416, 0.270609, 37.878664], [2.691995, 0.340372, 45.760958], [-0.038915, 3.008471, 29.983643], [-0.048336, 3.078234, 37.865937], [-0.057757, 3.147997, 45.748231]]}, "structure_after_relaxing_A": {"symbols": ["O", "O", "O", "O", "O", "O", "O", "O", "O", "O", "O", "O", "O", "O", "O", "O", "O", "O", "O", "O", "O", "O", "O", "O", "O", "O", "O", "O", "O", "O", "O", "O", "O", "Hf", "Hf", "Hf", "Sn", "Sn", "Sn", "Sn", "Sn", "Sn", "Sn", "Sn", "Ca", "Ca", "Ca", "Ca", "Ca", "Ca", "Ca", "Ca", "Ca", "Ca", "Ca", "O", "O", "O", "O", "O", "O", "O", "O", "O", "O", "O", "O", "O", "O", "O", "O", "O", "O", "O", "O", "O", "O", "O", "O", "O", "O", "O", "O", "O", "O", "O", "O", "O", "O", "O", "O", "O", "O", "O", "Al", "Al", "Al", "Al", "Al", "Al", "Al", "Al", "Al", "Al", "Y", "Y", "Y", "La", "La", "La", "La", "La", "La", "La", "La", "La", "La", "La", "La", "La"], "cell": [[5.524, 0.0, 0.0], [0.0, 5.524, 0.0], [-0.06666, 0.311826, 47.627837]], "positions": [[1.177215, 1.896738, 47.341982], [1.078901, 1.711608, 7.584052], [1.065408, 1.746689, 15.590785], [3.818052, 1.121617, 8.409626], [3.799716, 1.155583, 16.432233], [1.514602, 4.563013, 47.348715], [1.679736, 4.464271, 7.597924], [1.666852, 4.501975, 15.624131], [4.418888, 3.87428, 8.423498], [4.407405, 3.908943, 16.440854], [0.516566, 0.175243, 2.068145], [0.518653, 0.224207, 10.014299], [0.479063, 0.281694, 18.03613], [2.226936, 2.92151, 1.978628], [2.181392, 2.996556, 10.011649], [2.181081, 3.008071, 18.027172], [1.074085, 1.669998, 4.452478], [1.07371, 1.707352, 12.443678], [1.019551, 1.796067, 20.480583], [3.829306, 1.092994, 3.570582], [3.835328, 1.148673, 11.560541], [3.790593, 1.16083, 19.685862], [1.648733, 4.425196, 4.444593], [1.649354, 4.468159, 12.450784], [1.6951, 4.574603, 20.337084], [4.418348, 3.870417, 3.566198], [4.410972, 3.90948, 11.567647], [4.384376, 3.959895, 19.611315], [4.96444, 5.352623, 6.009647], [4.966029, 5.392625, 13.997026], [3.308304, 2.586062, 5.990619], [3.30329, 2.620276, 13.999676], [3.145637, 2.82438, 22.058822], [-0.03734, -0.01763, 0.134823], [5.510894, 5.554944, 8.003775], [5.492658, 5.59562, 16.014414], [2.748894, 2.792944, 8.003775], [2.738011, 2.826783, 16.011575], [5.497751, 5.536428, 4.03824], [5.504341, 5.570416, 12.005663], [5.503457, 5.608981, 20.036718], [2.741401, 2.765526, 3.980018], [2.742341, 2.808416, 12.005663], [2.709822, 2.84138, 20.02983], [2.795599, 5.251217, 1.993633], [2.79978, 5.296281, 10.005013], [2.777708, 5.329863, 18.0421], [5.447462, 2.545072, 1.998554], [5.43903, 2.541121, 10.01951], [5.42873, 2.597872, 18.052827], [2.687744, 0.290176, 5.993825], [2.684902, 0.320551, 14.006313], [0.050248, 3.038106, 5.991084], [0.045652, 3.075711, 13.991815], [-0.029528, 2.963193, 22.261013], [1.328286, 1.503898, 23.703612], [1.338845, 1.532678, 31.604638], [1.327025, 1.610072, 39.485549], [4.097134, 1.445336, 24.165588], [4.114275, 1.556064, 32.082069], [4.102062, 1.622302, 39.965708], [3.869971, 1.210184, 0.393708], [1.386331, 4.280678, 23.735931], [1.314089, 4.312536, 31.644428], [1.311383, 4.390385, 39.51994], [4.136034, 4.233834, 24.200474], [4.089519, 4.335922, 32.12186], [4.090889, 4.403221, 40.002291], [4.260842, 3.890739, 0.386159], [0.317079, 0.185145, 25.861273], [0.300593, 0.256906, 33.767607], [0.313185, 0.333187, 41.64454], [2.414862, 2.872312, 25.74225], [2.386013, 2.934063, 33.657441], [2.367465, 3.020305, 41.542967], [0.908331, 1.720928, 28.157374], [0.889744, 1.799147, 36.051414], [0.91134, 1.852772, 43.950121], [3.915298, 1.08632, 27.649644], [3.897957, 1.163807, 35.542575], [3.916373, 1.285595, 43.355369], [1.535061, 4.69782, 28.177293], [1.520986, 4.774555, 36.066216], [1.469193, 4.827907, 43.984802], [4.548378, 4.063008, 27.650666], [4.529199, 4.139216, 35.557377], [4.493582, 4.24733, 43.377164], [5.13376, 5.484432, 22.066027], [5.12879, 5.606816, 29.954149], [5.11835, 5.681456, 37.841185], [5.040254, 5.75105, 45.670251], [3.043877, 2.933923, 30.06031], [3.03293, 3.0043, 37.951351], [3.099886, 2.984581, 45.867613], [5.510966, 5.619096, 23.969035], [5.476182, 5.6963, 31.863249], [5.47403, 5.767693, 39.738221], [2.728299, 2.879765, 23.913049], [2.714182, 2.9343, 31.863249], [2.70235, 3.008555, 39.746411], [2.741249, 2.736101, 0.155901], [5.487389, 5.654777, 27.911283], [5.471472, 5.731181, 35.804396], [5.455962, 5.817147, 43.62931], [2.726461, 2.893114, 27.898977], [2.709472, 2.969181, 35.804396], [2.710273, 3.067734, 43.7018], [2.746199, 5.580583, 25.836588], [2.717527, 5.667753, 33.730128], [2.723071, 5.745336, 41.597544], [5.487894, 2.774995, 25.818667], [5.467279, 2.860128, 33.742854], [5.45847, 2.933838, 41.611799], [2.729927, 5.713627, 22.187803], [2.71067, 0.198666, 29.98868], [2.701416, 0.270609, 37.878664], [2.639631, 0.455246, 45.745153], [-0.033714, 3.006567, 29.969659], [-0.048336, 3.078234, 37.865937], [-0.043499, 3.214165, 45.709851]]}}, "run_times": ["r²SCAN relaxation of a strained layer in the DFT code, 4 runs (20 atoms): 37 to 136 s each on 16 vCPUs (AMD EPYC).", "r²SCAN bands and permittivity of a strained layer in the DFT code, 2 runs (20 atoms): 69 to 101 s each on 16 vCPUs (AMD EPYC).", "r²SCAN, HSE06, dielectric-dependent hybrid and spin–orbit levels of a strained layer in the DFT code, 2 runs (20 atoms): 133 to 188 s each on 16 vCPUs (AMD EPYC).", "r²SCAN relaxation of the superlattice (120 atoms): 459 s on 16 vCPUs (Intel Xeon)."]}